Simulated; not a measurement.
{"formula": "RbYbBr3", "space_group": "Pnma", "property": "spin–orbit splittings at the band edges", "method": {"name": "r²SCAN with spin–orbit coupling", "program": "dft", "known_error": "In our tests on 11 semiconductors with no atom heavier than tellurium, r²SCAN's split-off energies were typically 5% under the measured ones (in Carrier and Wei, arXiv:cond-mat/0403409), while its gaps are usually too narrow, and its spin splittings have had only one test against measurement (Sakano et al., arXiv:1205.3005)."}, "notes": ["The bands, and so the gap, were made self-consistent with spin–orbit coupling, with no atom moved.", "The crystal has an inversion, which with time reversal keeps every level twofold, so no band's spins are split.", "The remaining notes are on the crystal's structure and ground state.", "r²SCAN binds trivalent Yb too weakly, by about 0.6 eV for each Yb atom beyond its usual error, and divalent YbCl₂ by 0.4, in our tests against measurement.", "r²SCAN puts ytterbium's filled 4f states too high, so the real gap may be much wider than r²SCAN's.", "With spin–orbit coupling a gap in r²SCAN+rVV10 is usually too narrow, so it needn't be nearer the real one than the gap without."], "caution": "The crystal's structure or ground state is in some doubt; see the notes after the results.", "structure": {"cell": {"a": 8.016, "b": 11.112, "c": 7.632}, "sites": [["Rb", "4c", 0.0715, 0.25, 0.4767], ["Yb", "4a", 0, 0, 0], ["Br", "4c", 0.4871, 0.25, 0.5842], ["Br", "8d", 0.198, 0.5422, 0.6931]], "relaxed_in": "r²SCAN+rVV10", "starting_structure": "a calculated one from the Materials Project"}, "values": {"r²SCAN_gap_without_the_coupling_eV": 0.95, "r²SCAN_gap_with_the_coupling_eV": 0.4, "valence_top_at": "Γ", "conduction_bottom_at": "Γ", "valence_spin_splitting_meV": 0, "valence_spin_splitting_coefficient_α_eV_Å": 0, "conduction_spin_splitting_meV": 0, "conduction_spin_splitting_coefficient_α_eV_Å": 0}, "ground_state": {"method": "r²SCAN+rVV10", "program": "dft", "energy_above_hull_meV_per_atom": 9, "magnetic_order": "none"}, "notes_on_the_results": {"notes": ["Without the coupling, neither edge is a threefold level that lies clear of the other bands, so no split-off energy is given.", "The remaining notes are on the crystal's structure and ground state.", "The crystal lies 9 meV per atom above another structure of this formula, one from Alexandria in space group Cmcm."]}, "run_times": {"this_property": ["r²SCAN single point (20 atoms, 18 k-points): 27 s on 4 vCPUs (AMD EPYC).", "r²SCAN single point (20 atoms, 72 k-points): 18 s on 16 vCPUs (AMD EPYC).", "r²SCAN single point with band energies, 2 runs (20 atoms, 36 k-points): 21 s (bands at 14 k-points) and 30 s (bands at 72 k-points) on 16 vCPUs (AMD EPYC).", "r²SCAN+SOC single point with band energies (20 atoms, 24 k-points, with a search for the band edges over many further k-points): 18 min on 16 vCPUs (AMD EPYC).", "Together these used 5.1 vCPU-hours."]}}